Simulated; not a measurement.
{"formula": "Ba5AcS6", "space_group": "C2/m", "property": "Bader charges", "method": {"name": "r²SCAN+rVV10, with Bader's analysis of the density", "program": "our DFT code", "known_error": "In our tests on over 100 crystals, our DFT code's and VASP's mean charges of an element differed by 0.01 e in the median, and by about 0.3 e at most, in perchlorates, where our DFT code's match a calculation with all the electrons."}, "notes": ["A Bader charge is not an oxidation state: in a salt it's usually smaller, and in an alloy it also counts how the atoms share the space.", "Our own script averages the atoms' charges, and gives any maximum of the density on a bond between two like atoms of a non-metal or metalloid to those atoms.", "Electrons between the atoms, as in an electride, count as an atom's unless the density has a maximum there.", "The values leave out spin–orbit coupling."], "values": {"mean_charges_e": {"Ba": 1.4, "Ac": 1.99, "S": -1.5}, "mean_basin_volumes_Å3": {"Ba": 27.8, "Ac": 26.2, "S": 35.6}}, "structure": {"cell": {"a": 7.748, "b": 13.413, "c": 7.74, "beta": 109.48}, "sites": [["Ba", "2a", 0, 0, 0], ["Ba", "4g", 0, 0.3307, 0], ["Ba", "4h", 0, 0.1661, 0.5], ["Ac", "2d", 0, 0.5, 0.5], ["S", "4i", 0.2613, 0, 0.7439], ["S", "8j", 0.2409, 0.3397, 0.7419]], "relaxed_in": "r²SCAN+rVV10", "starting_structure": "a calculated one from the Alexandria database"}, "ground_state": {"method": "r²SCAN+rVV10", "program": "our DFT code", "energy_above_hull_meV_per_atom": 0, "magnetic_order": "none"}, "notes_on_the_results": {"notes": ["The remaining notes are on the crystal's structure and ground state.", "The ground state's Fermi level lies about 0.6 eV above a gap of about 2.5 eV, with 1 electron between them for every 12 atoms."]}, "run_times": {"this_property": ["Our DFT code, r²SCAN+rVV10 single point with Bader charges (12 atoms, 294 k-points): 26 s on 16 vCPUs (Intel Xeon)."]}}